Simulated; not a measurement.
{"formula": "In2VBr6", "space_group": "R3", "property": "relaxed structure and formation energy", "method": {"name": "r²SCAN+U+rVV10 (U = 1 eV on V)", "program": "dft", "known_error": "On oxides and halides with a U in our tests, it missed measured formation enthalpies by 0.03 eV per atom and volumes by 2% on average. Its competing phases and elements may have used any of our builds. Put on one zero, their energies agreed within 0.13 meV per atom in nine of ten, but about one magnetic run in fifty ended in another state."}, "notes": ["A learned potential took the relaxation's first steps, and DFT finished it. No distortion of lower symmetry was looked for, except any that an order of spins or orbitals brings, so the crystal may be unstable against one.", "The hull is built from a list of measured and predicted phases of these elements, in the same method. Most of those were relaxed by a learned potential and then loosely by DFT, which in a few left the potential's cell as it was.", "The energies of the metals with a U, and of O₂, F₂ and Cl₂, each have a shift that is fitted to measured formation enthalpies.", "A label such as In1 counts that element's sites, in the structure's order.", "The formation energy is relative to fcc In, V's fitted energy and solid Br₂.", "Our list of phases has no other structure of this formula, so none was compared.", "Its gap is called direct or indirect in the zone of the magnetic cell, which is twice as large as the crystal's primitive cell and folds its bands.", "In our tests on five chlorides and bromides, the gap in r²SCAN with a U was up to 1.5 eV too narrow.", "r²SCAN+U+rVV10 can choose the wrong magnetic order, or give one to a crystal that really has none."], "structure": {"cell": {"a": 6.697, "c": 23.598}, "sites": [["In", "3a", 0, 0, 0], ["In", "3a", 0, 0, 0.1682], ["V", "3a", 0, 0, 0.3345], ["Br", "9b", 0.0117, 0.3389, 0.9364], ["Br", "9b", 0.0131, 0.6744, 0.0648]], "relaxed_in": "r²SCAN+U+rVV10 (U = 1 eV on V)", "before_relaxation": {"source": "a calculated one from the Alexandria database", "space_group": "R3", "cell": {"a": 6.892, "c": 23.944}, "sites": [["In", "3a", 0, 0, 0], ["In", "3a", 0, 0, 0.1691], ["V", "3a", 0, 0, 0.3351], ["Br", "9b", 0.0273, 0.3501, 0.938], ["Br", "9b", 0.0289, 0.6824, 0.0637]]}}, "values": {"formation_energy_eV_per_atom": -0.966, "energy_above_hull_meV_per_atom": 50, "band_gap_eV": 1.99, "gap_is_direct": false, "least_direct_gap_eV": 2.0, "density_g_per_cm3": 4.13, "volume_Å3_per_atom": 33.95, "magnetic_order": "antiferromagnetic", "kind_of_order_is_decided_in_this_method": true, "net_moment_μB_per_formula_unit": 0.0, "dimensions_of_bonding": 3, "is_polar": true, "nearest_neighbours_Å": {"V–Br": 2.64, "In–Br": 2.69}, "neighbours": {"In1": "6 Br (3 at 2.69 and 3 at 2.70 Å) [InBr₆ octahedron]", "In2": "6 Br (3 at 3.24 and 3 at 3.30 Å)", "V": "6 Br (3 at 2.64 and 3 at 2.66 Å) [VBr₆ octahedron]", "Br1": "1 V at 2.66 Å and 2 In at 2.69 and 3.24 Å", "Br2": "1 V at 2.64 Å and 2 In at 2.70 and 3.30 Å"}, "shortest_distances_of_other_pairs_Å": {"In–V": 3.87, "In–In": 3.97}, "lowest_mixture_of_other_formulas": [{"formula": "InBr3", "space_group": "C2/m", "share_of_atoms": 0.37, "formation_energy_eV_per_atom": -1.007, "structure_is_from": "the Materials Project"}, {"formula": "VBr2", "space_group": "P-3m1", "share_of_atoms": 0.333, "formation_energy_eV_per_atom": -1.209, "structure_is_from": "the Materials Project"}, {"formula": "In7Br9", "space_group": "Pa-3", "share_of_atoms": 0.296, "formation_energy_eV_per_atom": -0.812, "structure_is_from": "the Materials Project"}], "energy_above_that_mixture_meV_per_atom": 50}, "notes_on_the_results": {"notes": ["Through its 6 Br, In1 shares a face with 1 In, edges with 3 V, and corners with 3 In (In–Br–In 136°). Through its 6 Br, In2 shares faces with 1 In and 1 V, and corners with 3 In (In–Br–In 136°) and 3 V. Through its 6 Br, V shares a face with 1 In, edges with 3 In, and corners with 3 In.", "Occupations of the d shells' natural orbitals, out of 1 for each spin, with U = 1 eV on V: V, majority 0.98 × 3, 0.17 × 2 and minority 0.13 × 2, 0.03 × 3."]}, "run_times": {"relaxation_and_ground_state": ["The learned potential PET-OMat, first guess at the structure, which DFT may not use (9 atoms): 5 s on 4 vCPUs (AMD EPYC).", "r²SCAN+U+rVV10 single point, 4 runs (spin-polarised): from 17 s (9 atoms, 25 k-points, light settings) to 26 s (18 atoms, 16 k-points, light settings) on 4 vCPUs (Intel Xeon), summing to 82 s.", "r²SCAN+U+rVV10 single point, 2 runs (18 atoms, 16 k-points, spin-polarised, light settings): 10 to 19 s each on 16 vCPUs.", "r²SCAN+U+rVV10 relaxation, 4 runs (spin-polarised): from 8 s (9 atoms, 196 k-points, 2 steps) to 53 s (18 atoms, 100 k-points, 2 steps) on 16 vCPUs, summing to 84 s.", "r²SCAN+U+rVV10 single point (9 atoms, 25 k-points, light settings): 36 s on 4 vCPUs (Intel Xeon).", "r²SCAN+U+rVV10 single point with band energies, 3 runs (18 atoms, 100 k-points, spin-polarised): from 43 s (bands at 15 k-points) to 1.7 min (bands at 53 k-points) on 16 vCPUs (Intel Xeon), summing to 3.7 min.", "Together these used 97 vCPU-minutes."]}}